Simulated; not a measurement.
{"formula": "ScPt3", "space_group": "Pm-3m", "property": "relaxed structure and ground state", "method": {"name": "rev-vdW-DF2", "program": "VASP 6.6.1", "in_general": "The crystal is relaxed with density functional theory in VASP, a plane-wave PAW code, using rev-vdW-DF2, a nonlocal van der Waals functional, with spin. DFT starts from a learned potential's guess (PET-MAD or PET-OMat) where that lies near the starting structure, and from the starting structure too where the guess goes far. A few collinear magnetic orders are tried wherever a moment survives, and the relaxation keeps the starting symmetry unless such an order lowers it. All this is at 0 K, for perfectly ordered crystals, without zero-point energy, spin–orbit coupling or a Hubbard U. VASP gives the energies, forces and stresses, and our own optimiser moves the atoms and the cell, with the stress corrected for the finite cutoff."}, "structure": {"cell": {"a": 3.982}, "sites": [["Sc", "1a", 0, 0, 0], ["Pt", "3c", 0, 0.5, 0.5]], "relaxed_in": "rev-vdW-DF2", "starting_structure": "a measured one from the Crystallography Open Database", "before_relaxation": {"space_group": "Pm-3m", "cell": {"a": 3.954}, "sites": [["Sc", "1a", 0, 0, 0], ["Pt", "3c", 0, 0.5, 0.5]]}}, "values": {"volume_Å3_per_atom": 15.78, "density_g_per_cm3": 16.58, "formation_energy_eV_per_atom": -1.076, "band_gap_eV": 0.0, "magnetic_order": "none"}, "measured": ["Measured at an unlisted temperature: a = 3.954 Å (Bronger, Journal of the Less-Common Metals 12, 63, 1967; COD 1523300). The relaxed volume is 2.1% larger."], "notes_on_the_results": {"notes": ["Relaxed ScPt₃: space group Pm-3m, 4 atoms in the primitive cell, 15.78 Å³ per atom, 16.58 g/cm³", "Neighbours: Sc has 12 Pt at 2.82 Å [cuboctahedron]. Pt has 4 Sc at 2.82 Å and 8 Pt at 2.82 Å [cuboctahedron]. The shortest Sc–Sc distance is 3.98 Å.", "Formation energy: −1.076 eV per atom, from hcp Sc (space group P6_3/mmc) and fcc Pt (space group Fm-3m).", "Magnetism: no moments. No lower state came from starting with parallel spins.", "Band gap (rev-vdW-DF2): none, so it is a metal. The density of states at the Fermi level, averaged over about 0.1 eV, is 0.75 per eV per atom."]}, "run_times": {"this_calculation": ["VASP, rev-vdW-DF2 single point, 3 runs (4 atoms, light settings): from 17 s (5×5×5 k-mesh, spin-polarised) to 36 s (500 k-points, spin-polarised) on 16 vCPUs, summing to 71 s.", "The learned potential PET-OMat, finite-difference Hessian to precondition DFT's relaxation, 2 runs (4 atoms): 7 to 11 s each on 4 vCPUs (AMD EPYC).", "VASP, rev-vdW-DF2 relaxation, 2 runs (4 atoms, 3 steps): 39 s (500 k-points) and 1.9 min (2,048 k-points) on 16 vCPUs (Intel Xeon).", "VASP, rev-vdW-DF2 single point with band energies (4 atoms, 686 k-points, bands at 100 k-points): 41 s on 16 vCPUs (AMD EPYC).", "Together these used 72 vCPU-minutes."]}}